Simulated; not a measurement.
{"formula": "InCrO2", "space_group": "R-3m", "property": "magnetic ground state among collinear orders", "method": {"name": "r²SCAN+U (U = 1 eV on Cr)", "program": "dft", "known_error": "On oxides and halides with a U in our tests, it told rightly whether a magnet has a net moment or is an antiferromagnet in 158 of 184, missed measured ordered moments by 0.3 μB on average, and gave an order to 10 of 11 that really have none. Its competing phases and elements may have used any of our builds. Put on one zero, their energies agreed within 0.13 meV per atom in nine of ten, but about one magnetic run in fifty ended in another state."}, "notes": ["The moments are spins alone, and a site's is that within a sphere whose radius is about 0.4 of its atom's shortest bond."], "caution": "Some of these results are doubtful; see the notes after them.", "structure": {"cell": {"a": 2.992, "c": 19.562}, "sites": [["In", "3a", 0, 0, 0], ["Cr", "3b", 0, 0, 0.5], ["O", "6c", 0, 0, 0.1149]], "relaxed_in": "r²SCAN+U (U = 1 eV on Cr)", "starting_structure": "a calculated one from the Alexandria database"}, "values": {"magnetic_order": "antiferromagnetic", "kind_of_order_is_decided_in_this_method": true, "net_moment_μB_per_formula_unit": 0.0, "site_moments_μB": {"Cr": [2.44, -2.44]}, "list_of_orders": [{"order": "the ground state's order (spins opposed in 2/3 of the Cr–Cr pairs at 3.00 Å and 1/3 at 6.73 Å)", "energy_meV_per_magnetic_atom": -2.3}, {"order": "spins opposed in 2/3 of the Cr–Cr pairs at 3.00 Å and half at 6.73 Å", "energy_meV_per_magnetic_atom": -2.3}, {"order": "spins opposed in 2/3 of the Cr–Cr pairs at 3.00 Å and 2/3 at 6.73 Å", "energy_meV_per_magnetic_atom": -2.3}, {"order": "spins opposed in 1/3 of the Cr–Cr pairs at 3.00 Å and 1/3 at 6.73 Å", "energy_meV_per_magnetic_atom": -2.0}, {"order": "parallel spins", "energy_meV_per_magnetic_atom": 0}]}, "ground_state": {"method": "r²SCAN+U", "program": "dft", "energy_above_hull_meV_per_atom": 23}, "notes_on_the_results": {"notes": ["By their coarse meshes of k-points, the list's energies can be several meV off.", "Spins are opposed in 2/3 of the Cr–Cr pairs at 2.99 Å. The spins form (110) layers 1.5 Å apart, two up and two down.", "This is the lowest state found from 11 collinear starts. The list's distances and energies, per Cr, are from rougher runs with fewer k-points, on the structure relaxed from parallel spins. With the two compared states relaxed and with the full k-points, this state lies 7.1 meV per Cr below parallel spins. The list leaves out further states, from −1.9 up.", "In its magnetic order, a distortion strains the crystal by up to 0.2% and shifts atoms by up to 0.01 Å, which is averaged out in the structure that is given.", "The electrons with a U may settle in several states, and this is the lowest that a search found in this cell.", "The crystal comes out as a metal with its U, which suits insulators: a U favours moments, and an order of charges or orbitals that would open a gap can be missed."]}}